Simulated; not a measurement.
{"formula": "Zr4Ru5Al", "space_group": "P4/mmm", "property": "plasma frequency and Fermi velocity", "method": {"name": "r²SCAN", "program": "The DFT code and BoltzTraP2 26.3.1", "known_error": "In our tests on 28 metals, its plasma frequencies missed the measured ones by 13% in the median and were mostly too high, most of all in the magnets Fe and FeSn, at 1.7 and 2.6 times the measured."}, "notes": ["BoltzTraP2 interpolated the bands from 814 irreducible k-points. The sums over the Fermi surface are at 300 K, without spin–orbit coupling. The plasma frequency is Drude's, unscreened. All electrons are taken to have one mean free path λ, which isn't calculated. Correlations that make electrons heavier are left out."], "values": {"plasma_frequency_eV": 4.28, "rms_fermi_velocity_1e5_m_per_s": 6.74, "resistivity_times_mean_free_path_1e-16_ohm_m2": 19.7, "lowest_plasma_frequency_eV": 3.21, "highest_plasma_frequency_eV": 4.72, "resistivity_times_mean_free_path_along_best_axis_1e-16_ohm_m2": 16.3, "resistivity_times_mean_free_path_along_worst_axis_1e-16_ohm_m2": 33.2}, "structure": {"cell": {"a": 3.225, "c": 15.915}, "sites": [["Zr", "2g", 0, 0, 0.1038], ["Zr", "2g", 0, 0, 0.3115], ["Ru", "1c", 0.5, 0.5, 0], ["Ru", "2h", 0.5, 0.5, 0.2049], ["Ru", "2h", 0.5, 0.5, 0.4094], ["Al", "1b", 0, 0, 0.5]], "relaxed_in": "r²SCAN", "starting_structure": "a calculated one from the Open Quantum Materials Database"}, "ground_state": {"method": "r²SCAN", "program": "dft", "energy_above_hull_meV_per_atom": 21, "magnetic_order": "none"}, "notes_on_the_results": {"notes": ["The plasma frequency is 4.72 eV in the ab plane and 3.21 along c, with a root mean square of 4.28. On their own k-mesh, these sums have 0.26 states per eV and atom at the Fermi level.", "The resistivity times λ is 16.3 × 10⁻¹⁶ Ω m² in the ab plane and 33.2 along c, with a harmonic mean of 19.7."]}, "run_times": {"this_property": ["r²SCAN single point with band energies (10 atoms, 288 k-points, bands at 56 k-points): 16 s on 4 vCPUs (AMD EPYC).", "r²SCAN single point with band energies, 6 runs (10 atoms, 288 k-points): from 10 s (bands at 132 k-points) to 22 s (bands at 814 k-points) on 16 vCPUs (AMD EPYC), summing to 88 s.", "BoltzTraP2, band interpolation and Boltzmann transport, 4 runs (10 atoms, 8 bands): from 7 s (56 irreducible k-points) to 10 s (814 irreducible k-points) on 4 vCPUs (AMD EPYC), summing to 33 s.", "Together these used 27 vCPU-minutes."]}}